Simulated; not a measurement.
{"material": "amorphous As₃₇Te₃₅Se₂₈", "family": "selector and phase-change alloys", "design": {"base": "As", "second": "Te", "second_percent": 35, "third": "Se", "third_percent": 28, "fourth": null, "fourth_percent": 0}, "nominal_atomic_percent": {"As": 37.0, "Se": 28.0, "Te": 35.0}, "method": "A learned potential (a NEP) cooled 6 melts of about 100 atoms (starting temperature 1200 K) at 0.7 K/ps, under 0.3 GPa, and another, PET-MAD, annealed them. r²SCAN+rVV10 then relaxed each glass's atoms and volume at 0 K. The melts were cooled under a load, which was chosen to bring six trial glasses near their measured densities. So fast a quench leaves more disorder than a real glass has, and the composition may really crystallise or unmix. VASP then calculated the cells in r²SCAN+rVV10 at one k-point, without spin. A cell counts as relaxed if no force is over 0.15 eV/Å. A learned potential proposes how the ions follow a strain or a field, and directions in which it slides are pinned. That can leave one cell's modulus a fifth too high. The moduli are Voigt's averages, an upper bound. Neighbours are counted within 0.4 Å of the sum of their covalent radii but not across four-membered rings, and their means are over the atoms. The mean bond length averages each kind of bond's median. The formation energy is from the elements' crystals and molecules, whose runs had their own cutoff and k-meshes, with no correction. The electrons' responses are plain r²SCAN's. The spectrum is of independent electrons on a finer mesh, with the empty bands raised by HSE06's shift. Tauc's line is fitted where α is 100,000 to 400,000 per cm. The index is at 1550 nm, from that spectrum alone. The index leaves out the defects' absorption, below the Tauc gap or under 0.25 eV in r²SCAN. A nearly gapless cell's index can be a fifth from the others'.", "check_against_measurements": {"summary": "Against measurements on chalcogenide films and glasses, this method's mean error, and its root-mean-square error in a change, were: density 3% low and 4% (32 cases, and 1 with no value); Young's modulus 14% low and 20% (32 cases); index 7% high and 11% (18 cases); dielectric constant κ 4% high and 24% (8 cases, and 2 with no value); Tauc gap 22% low and 29% (27 cases). Over amorphous materials of all sorts, they were 1% high and 2% for 50 bond lengths, and 1% high and 13% for 53 coordination numbers. Between like materials the Tauc gap did no better than predicting no change. There were too few cases to judge dielectric constant κ. No formation energy or thermal conductivity was compared.", "properties": {"density": {"bar": "met", "least_change_taken_as_resolved": "10%"}, "Young's modulus": {"bar": "missed, with an error in a change of 20%, against a bar of 13% and 44% for predicting no change", "least_change_taken_as_resolved": "22%"}, "refractive index": {"bar": "missed, with an error in a change of 11%, against a bar of 3.5% and 22% for predicting no change", "least_change_taken_as_resolved": "13%"}, "mean bond length": {"bar": "missed, with an error in a change of 2.7% among films, against a bar of 2% and 22% for predicting no change", "least_change_taken_as_resolved": "4%"}, "mean coordination number": {"bar": "missed, with an error in a change of 13% (15% among films), against a bar of 10% and 69% for predicting no change", "least_change_taken_as_resolved": "17%"}}, "failed": {"Tauc gap, between like materials": "an error in a change of 29%, against a bar of 9% and 24% for predicting no change"}}, "remarks": ["Tauc's line is fitted to the cells' mean r²SCAN spectrum of independent electrons, raised by that much, where α is 100,000 to 400,000 cm⁻¹."], "caution": "Some of these results are doubtful; see the notes after them.", "density_g_per_cm3": {"mean": 4.998, "standard_error": 0.015, "cells": 6}, "youngs_modulus_gpa": {"mean": 17.957, "standard_error": 0.963, "cells": 6}, "refractive_index": {"mean": 3.64, "standard_error": 0.051, "cells": 4}, "static_dielectric_constant": {"mean": 19.557, "standard_error": 1.139, "cells": 3}, "tauc_gap_ev": {"mean": 0.946, "standard_error": 0.063, "cells": 4}, "mean_coordination": {"mean": 2.41, "standard_error": 0.014, "cells": 6}, "mean_bond_length_angstrom": {"mean": 2.561, "standard_error": 0.002, "cells": 6}, "formation_energy_ev_per_atom": {"mean": 0.047, "standard_error": 0.003, "cells": 6}, "reuss_lower_bound_on_youngs_modulus_gpa": 15.87, "neighbours": {"As": {"As": {"number": 0.73, "median_distance_angstrom": 2.499}, "Se": {"number": 1.32, "median_distance_angstrom": 2.424}, "Te": {"number": 0.95, "median_distance_angstrom": 2.652}}, "Se": {"As": {"number": 1.744, "median_distance_angstrom": 2.424}, "Te": {"number": 0.262, "median_distance_angstrom": 2.608}}, "Te": {"As": {"number": 1.005, "median_distance_angstrom": 2.652}, "Se": {"number": 0.21, "median_distance_angstrom": 2.608}, "Te": {"number": 0.895, "median_distance_angstrom": 2.814}}}, "spectrum": {"note": "Near and below the gap it includes the defect states that so fast a quench leaves.", "photon_energy_ev": [0.4, 0.9, 1.4, 1.9, 2.4, 2.9, 3.4, 3.9], "epsilon_2": [0.0, 0.672, 3.774, 8.714, 11.954, 13.526, 13.098, 11.957]}, "notes_on_the_results": {"remarks": ["Cell 4 gave no response to a field. Its ε∞ was very uneven or far too large, as a level in the gap can make it, and is left out.", "Cell 1's response to a field is kept, but is doubtful. Its gap in r²SCAN is under 0.25 eV on the spectrum's finer mesh, and defect levels often inflate such a cell's ε∞, which here is 13.2.", "Where a cell's gap on that mesh is over 0.25 eV, ε∞ is 12.9, 11.4.", "HSE06's highest filled and lowest empty levels at Γ, which may be a defect's, lie 0.51, 1.04, 1.26, 1.16 eV apart in the cells. It puts the six levels on each side of the gap 0.39 eV further apart, on average, than r²SCAN does.", "The cells' own indices are 3.649, 3.771, 3.527, 3.609, and those cells' mean density is 5.007 g/cm³."]}, "run_times": ["melt and quench on a learned NEP in LAMMPS, and an anneal on PET-MAD-S 1.6, 6 runs (97 to 103 atoms): 909 to 1,019 s each on 4 vCPUs (AMD EPYC).", "r²SCAN+rVV10 relaxation in VASP, 6 runs (97 to 103 atoms): 550 to 4,424 s each on 16 vCPUs (AMD EPYC, Intel Xeon).", "r²SCAN response to a field in VASP, 4 runs (97 to 103 atoms): 1,950 to 2,925 s each on 16 vCPUs (AMD EPYC, Intel Xeon).", "r²SCAN+rVV10 force constants in VASP, 4 runs (97 to 103 atoms): 756 to 966 s each on 16 vCPUs (AMD EPYC).", "r²SCAN+rVV10 elastic constants in VASP, 6 runs (97 to 103 atoms): 542 to 1,889 s each on 16 vCPUs (AMD EPYC, Intel Xeon).", "HSE06 levels in VASP, 4 runs (97 to 103 atoms): 151 to 319 s each on 16 vCPUs (AMD EPYC, Intel Xeon).", "r²SCAN optical spectrum in VASP, 4 runs (97 to 103 atoms): 415 to 866 s each on 16 vCPUs (AMD EPYC, Intel Xeon)."]}